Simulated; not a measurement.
{"formula": "La6Pd2C", "space_group": "P2_1/c", "property": "relaxed structure and formation energy", "method": {"name": "r²SCAN", "program": "dft", "known_error": "On alloys and other crystals with few anions or none in our tests, it missed measured formation enthalpies by 0.05 eV per atom and volumes by 1.5% on average. Its competing phases and elements may have used any of our builds. Put on one zero, their energies agreed within 0.13 meV per atom in nine of ten, but about one magnetic run in fifty ended in another state."}, "notes": ["A learned potential took the relaxation's first steps, and DFT finished it. No distortion of lower symmetry was looked for, except any that an order of spins or orbitals brings, so the crystal may be unstable against one.", "The hull is built from a list of measured and predicted phases of these elements, in the same method. Most of those were relaxed by a learned potential and then loosely by DFT, which in a few left the potential's cell as it was.", "In our tests the cohesive energies of 22 transition metals missed by 0.4 eV per atom on average, and a compound carries its elements' errors in proportion.", "The states at the Fermi level are averaged over about 0.1 eV.", "A label such as La1 counts that element's sites, in the structure's order.", "Our list of phases has no other structure of this formula, so none was compared."], "caution": "Some of these results are doubtful; see the notes after them.", "structure": {"cell": {"a": 6.852, "b": 7.436, "c": 12.363, "beta": 123.08}, "sites": [["La", "4e", 0.1122, 0.0378, 0.2366], ["La", "4e", 0.2271, 0.6907, 0.0584], ["La", "4e", 0.3749, 0.1712, 0.062], ["Pd", "4e", 0.3067, 0.1029, 0.753], ["C", "2a", 0, 0, 0]], "relaxed_in": "r²SCAN", "before_relaxation": {"source": "a calculated one from the Alexandria database", "space_group": "P2_1/c", "cell": {"a": 6.778, "b": 7.502, "c": 12.372, "beta": 123.05}, "sites": [["La", "4e", 0.1095, 0.0359, 0.2358], ["La", "4e", 0.2249, 0.6945, 0.0576], ["La", "4e", 0.3772, 0.1705, 0.0614], ["Pd", "4e", 0.3052, 0.1036, 0.7484], ["C", "2a", 0, 0, 0]]}}, "values": {"formation_energy_eV_per_atom": -0.444, "energy_above_hull_meV_per_atom": 21, "cohesive_energy_eV_per_atom": 4.82, "band_gap_eV": 0.0, "states_at_fermi_level_per_eV_per_atom": 0.92, "unenhanced_sommerfeld_coefficient_mJ_per_K2_per_mol_of_atoms": 2.17, "density_g_per_cm3": 6.66, "volume_Å3_per_atom": 29.32, "magnetic_order": "antiferromagnetic", "kind_of_order_is_decided_in_this_method": true, "net_moment_μB_per_formula_unit": 0.0, "dimensions_of_bonding": 3, "is_polar": false, "nearest_neighbours_Å": {"La–C": 2.58, "La–Pd": 2.94}, "neighbours": {"La1": "1 C at 2.60 Å, 2 Pd at 2.94 and 3.12 Å and 10 La at 3.62 to 4.11 Å [1 more Pd at 4.05 Å]", "La2": "1 C at 2.65 Å, 3 Pd (1 at 3.07, 1 at 3.14 and 1 at 3.64 Å) and 10 La at 3.68 to 3.99 Å", "La3": "1 C at 2.58 Å, 3 Pd (1 at 2.95, 1 at 3.13 and 1 at 3.62 Å) and 10 La at 3.62 to 4.05 Å", "Pd": "8 La (6 at 2.94 to 3.14 and 2 at 3.62 to 3.64 Å)", "C": "6 La (2 at 2.58, 2 at 2.60 and 2 at 2.65 Å) [CLa₆ octahedron]"}, "lowest_mixture_of_other_formulas": [{"formula": "La7Pd3", "space_group": "P6_3mc", "share_of_atoms": 0.556, "formation_energy_eV_per_atom": -0.534, "structure_is_from": "the Materials Project"}, {"formula": "La2C", "space_group": "R-3m", "share_of_atoms": 0.333, "formation_energy_eV_per_atom": -0.223, "structure_is_by_analogy": true}, {"formula": "LaPd", "space_group": "Cmcm", "share_of_atoms": 0.111, "formation_energy_eV_per_atom": -0.844, "structure_is_from": "the Materials Project"}], "energy_above_that_mixture_meV_per_atom": 21}, "notes_on_the_results": {"notes": ["The formation energy is relative to double hcp La, fcc Pd (ferromagnetic in r²SCAN, unlike the real metal; the moments lower that metal by about 10 meV per Pd atom) and graphite.", "Only some starts reach its moments, and DFT often gives such a metal moments that the real one lacks, so this one's may not be real."]}, "run_times": {"relaxation_and_ground_state": ["The learned potential PET-MAD, first guess at the structure, which DFT may not use (18 atoms): 27 s on 4 vCPUs (AMD EPYC).", "r²SCAN single point (18 atoms, 24 k-points, spin-polarised): 1.9 min on 4 vCPUs (Intel Xeon).", "r²SCAN single point, 23 runs (18 atoms): from 12 s (75 k-points, light settings) to 3.4 min (180 k-points, spin-polarised) on 16 vCPUs, summing to 24 min.", "r²SCAN relaxation (18 atoms, 72 k-points, spin-polarised, 8 steps): 2.3 min on 16 vCPUs (AMD EPYC).", "r²SCAN single point with band energies (18 atoms, 180 k-points, bands at 259 k-points, spin-polarised): 4.1 min on 16 vCPUs (AMD EPYC).", "Together these used 8.4 vCPU-hours."]}}